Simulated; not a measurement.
{"formula": "NdMgSn", "space_group": "I4/mmm", "property": "surface energy and work function", "of": {"face": "(1 1 0)", "terminations": ["NdSn, with Mg at 1.59 Å beneath it as cut", "Mg, with NdSn at 1.59 Å beneath it as cut"]}, "method": {"name": "r²SCAN on a slab", "program": "our DFT code", "known_error": "In our r²SCAN tests, work functions were 0.2 eV too low on average and up to 0.7 (37 faces of 16 crystals), and five elements' mean surface energies within 21% of measurement; compounds' are untested."}, "notes": ["The surface stress is rough: in our test on one face of a metal, it went from 0.8 to 1.9 N/m with the mesh and the thickness.", "The cut breaks 7.7 Mg–Sn (3.12 Å), 7.7 Nd–Mg (3.50 Å), 7.7 Nd–Sn (3.22 Å) and 3.9 Mg–Mg (3.18 Å) bonds per nm², for the two new faces together.", "The slab's two sides differ, so its energy and stress are their means, and any pair of numbers is in the order of the terminations.", "The slab is bare and stoichiometric. A learned potential (PET-OMat) chose its cut and starting positions, from which r²SCAN relaxed it, with its middle held. A reconstruction may have been missed, and no other thickness was tried.", "The values leave out spin–orbit coupling.", "The remaining notes are on the crystal's structure and ground state.", "Nd is calculated as trivalent, with its 4f electrons held in the core, so their moment and levels are left out. Its PAW file is pslibrary's, regenerated with an added f projector that was set by agreement with VASP.", "The ground state's values with spin–orbit coupling are our DFT code's without it, plus the changes that VASP finds in r²SCAN, since our DFT code can't add it with our PAW files that hold 4f electrons in the core."], "caution": "The crystal's structure or ground state is in some doubt; see the notes after the results.", "values": {"mean_surface_energy_J_per_m2": 0.96, "work_function_eV": [3.81, 3.55], "mean_tensile_surface_stress_averaged_over_directions_N_per_m": 0.6, "outer_atoms_move_out_from_slab_middle_A": [{"Nd": -0.07, "Sn": -0.03}, {"Mg": -0.23}]}, "structure": {"cell": {"a": 4.501, "c": 16.217}, "sites": [["Nd", "4e", 0, 0, 0.1649], ["Mg", "4c", 0, 0.5, 0], ["Sn", "4e", 0, 0, 0.3669]], "relaxed_in": "r²SCAN", "starting_structure": "a calculated one from the Materials Project", "slab": {"atoms": 30, "thickness_A": 15.9, "surface_cell": {"a": 6.37, "b": 8.71, "gamma": 111.4}}}, "ground_state": {"method": "r²SCAN", "program": "our DFT code", "energy_above_hull_meV_per_atom": 0, "magnetic_order_without_4f_moments": "none"}, "notes_on_the_results": {"notes": ["Another cut of this face gives 0.96 J/m².", "The remaining notes are on the crystal's structure and ground state.", "Learned potentials relaxed some other structures of this formula and put them higher, and DFT didn't calculate them, so one may still be lower."]}, "run_times": {"this_property": ["The learned potential PET-OMat, first guess at the structure, which DFT may not use (6 atoms): 8 s on 4 vCPUs (Intel Xeon).", "The learned potential PET-OMat, screening and relaxations of candidate slabs, 3 runs (at most 112 atoms): from 32 s (1 face) to 1.8 min (12 faces) on 16 vCPUs, summing to 3.1 min.", "Our DFT code, r²SCAN relaxation in a fixed cell, 5 runs (cell with vacuum): from 13 s (12 atoms, 64 k-points, 4 steps) to 1.7 min (48 atoms, 24 k-points, 4 steps) on 16 vCPUs (AMD EPYC), summing to 5.6 min.", "Our DFT code, r²SCAN single point, 4 runs: from 32 s (12 atoms, 144 k-points, cell with vacuum) to 80 s (6 atoms, 1,260 k-points) on 4 vCPUs (AMD EPYC), summing to 3.6 min.", "Our DFT code, r²SCAN single point, 6 runs: from 30 s (12 atoms, 720 k-points) to 1.7 min (48 atoms, 48 k-points, cell with vacuum) on 16 vCPUs (AMD EPYC), summing to 7.5 min.", "Together these used 4.6 vCPU-hours.", "These runs were for 5 cuts of its faces together."]}}